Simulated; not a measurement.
{"formula": "Mg2Zr3NiIr2Al", "space_group": "Amm2", "property": "Mössbauer parameters", "of": {"nucleus": "193Ir"}, "method": {"name": "r²SCAN", "program": "dft", "known_error": "These runs use's own PAW data, which differ from the ground state's."}, "notes": ["Spin–orbit coupling is left out, which can move the gradients at and beside Ir. In our tests it moved some heavy elements' by next to nothing, and Bi's in Bi₂Se₃ by over half."], "structure": {"cell": {"a": 3.464, "b": 12.599, "c": 7.294}, "sites": [["Mg", "4d", 0, 0.1208, 0], ["Zr", "2b", 0.5, 0, 0.303], ["Zr", "4e", 0.5, 0.2013, 0.6684], ["Ni", "2b", 0.5, 0, 0.8458], ["Ir", "4d", 0, 0.1651, 0.379], ["Al", "2a", 0, 0, 0.6268]], "relaxed_in": "r²SCAN", "starting_structure": "a calculated one from the Open Quantum Materials Database"}, "values": {"sites": {"Ir": {"isomer_shift_mm_per_s": 2.13, "quadrupole_splitting_mm_per_s": 5.02, "Vzz_1e21_V_per_m2": 31.6, "asymmetry": 0.43, "Vzz_axis": "along a"}}}, "ground_state": {"method": "r²SCAN", "program": "dft", "energy_above_hull_meV_per_atom": 39, "magnetic_order": "none"}, "notes_on_the_results": {"notes": ["The parameters are for atoms at rest. Velocities are for the γ ray of 73 keV. The splitting has the sign of eQVzz, for the ground level's tabulated quadrupole moment Q of +751 mb (Stone, IAEA, INDC(NDS)-0833, 2021).", "By Löwdin's projections in the DFT code, Ir's d orbitals hold 8.11 electrons, and dxy + dx²−y² − (dxz + dyz)/2 − dz² is +0.03, with z along the axis of Vzz. These counts move charge from anions to cations, so they compare only between sites with like neighbours, and to about 0.03 electron. A positive imbalance makes Vzz more positive, but uneven p orbitals, which aren't counted, often outweigh it.", "The isomer shift is against Ir metal, from the density at the nucleus by a straight line that is fitted to the measured shifts of 7 sites. So few sites make the known error itself unsure, and five of them are complex ions, which we calculated in salts of our own choice."]}, "run_times": {"this_property": ["r²SCAN single point with electric field gradients (9 atoms, 2,496 k-points): 2.0 min on 4 vCPUs (Intel Xeon).", "r²SCAN single point with electric field gradients on a coarser k-mesh as a check (9 atoms, 1,248 k-points): 1.9 min on 4 vCPUs (Intel Xeon).", "r²SCAN single point (9 atoms, 576 k-points): 52 s on 4 vCPUs (AMD EPYC).", "Together these used 19 vCPU-minutes."]}}